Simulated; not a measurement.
{"formula": "Na2MnF4", "space_group": "Pbam", "property": "band gap", "method": {"name": "HSE06, without phonons or spin–orbit coupling", "program": "dft"}, "notes": ["Excitations within a partly filled d shell can absorb light far below this gap.", "Coordinates of k are in the reciprocal axes of the conventional cell.", "The remaining notes are on the crystal's structure and ground state.", "r²SCAN+U can choose the wrong magnetic order, or give one to a crystal that really has none."], "caution": "The crystal's structure or ground state is in some doubt; see the notes after the results.", "values": {"band_gap_eV": 4.81, "gap_type": "indirect", "valence_top_at": "zone-boundary point k = (0.5, 0, 0.5)", "conduction_bottom_at": "Γ", "least_direct_gap_eV": 4.98, "least_direct_gap_at": "Γ", "sizes_of_the_largest_moments_within_atomic_spheres_μB": {"Mn": 4.24}}, "structure": {"cell": {"a": 5.616, "b": 9.65, "c": 3.26}, "sites": [["Na", "4g", 0.0675, 0.3185, 0], ["Mn", "2b", 0, 0, 0.5], ["F", "4g", 0.2381, 0.0433, 0], ["F", "4h", 0.142, 0.801, 0.5]], "relaxed_in": "r²SCAN+U (U = 1.7 eV on Mn)", "starting_structure": "a calculated one, made by putting other elements into a structure from the Materials Project or the Crystallography Open Database and relaxing it with the learned potential PET-OMat"}, "ground_state": {"method": "r²SCAN+U", "program": "dft", "energy_above_hull_meV_per_atom": 0, "band_gap_eV": 3.69, "magnetic_order": "antiferromagnetic", "kind_of_order_is_decided_in_this_method": false}, "notes_on_the_results": {"notes": ["The remaining notes are on the crystal's structure and ground state.", "The magnetic order is undecided, since the lowest states are too close to rank with confidence.", "The gap depends on the order: in r²SCAN+U and on the same k-points, another state, with a net moment of 5.0 μB per formula unit, has a gap that is 0.27 eV narrower."], "on_the_method": {"known_error": "We have no test on such salts of divalent manganese, and in our tests on ten ionic halides without moments, to which it gave 4 to 6 eV, HSE06 was 1.1 to 2.6 eV narrower than the measured band gap."}}, "run_times": {"this_property": ["HSE06 single point with band energies (14 atoms, 30 k-points, bands at 7 k-points, spin-polarised): 17 s on 16 vCPUs (AMD EPYC)."]}}